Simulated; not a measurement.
{"material": "amorphous Si₀.₅Y₀.₅O₁.₀₇N₀.₄₆ on GaN", "family": "amorphous insulators on GaN and silicon carbide", "design": {"channel": "GaN", "host": "Si", "guest": "Y", "share": 0.5, "nitrogen": 0.3}, "what": "one periodic stack of amorphous Si₀.₅Y₀.₅O₁.₀₇N₀.₄₆ and GaN(0001), with two interfaces", "formula": "Ga120Y23H18N143O55Si23", "method": "Quenched from the melt with the learned potential PET-MAD, and partly relaxed in r²SCAN with the channel's inner planes held. The barriers use this stack's line-up, HSE06 edges for the channel, and dielectric-dependent PBE0 edges for the vibrating glass. The channel is two mirrored halves, whose backs are capped with hydrogen and face each other across a gap.", "check_against_measurements": {"summary": "Barriers for holes were compared with 18 photoemission values from three groups, mostly of simple oxides on GaN. A change of insulator within one group's values was 0.63 eV off, against 1.03 eV for predicting no change, but among the metal oxides alone it was hardly better than predicting no change. Barriers for electrons failed the same check (1.6 eV off, no better than no change), and oxynitrides, the interface's own dipole and the other properties are unchecked.", "properties": {"barrier for holes": {"bar": "missed, with an error in a change of 0.63 eV, where 0.5 was allowed and predicting no change gives 1.03", "least_change_taken_as_resolved": "0.65 eV"}}, "failed": {"barrier for electrons": "an error in a change of 1.63 eV, against a bar of 0.50 and 1.60 for predicting no change"}}, "known_limit": "Against 12 measured cases on GaN and SiC, ten of this method's conduction edges were within about 0.8 eV, as often high as low. MgO's was about 3 eV too low, and that of an oxide of Al and Ti 1.5 eV too high. So a change in the barrier for electrons between insulators was no better than predicting none.", "caveats": ["By our own rule, a cell is partly crystallised if its cations' strongest Bragg peak is over half a perfect crystal's. Glassy ones have 0.15 to 0.4 of it, and some lie between.", "The hybrid's gaps of these glasses can miss those of real films by about 2 eV either way. Silica's is 9.9 eV against a measured 8.9 (Afanas'ev and Stesmans, 2000), and MgO's barriers on GaN are 2.3 eV for holes and 0.1 for electrons, against a measured 1.2 and 2.8 (Supardan and colleagues, 2019)."], "against_photoemission": "This very pair wasn't compared. In the check's SiO₂ on GaN, the barrier for holes is within 0.1 eV of the median of 2 series of measurements (whose values span 1.2 eV). Nitrogen moves the valence edge, and this design may miss by another amount.", "quench_ps": 13.8, "partly_crystallised": false, "strongest_bragg_peak_of_the_cations": 0.173, "barriers_ev": {"electrons": 1.381, "holes": 0.766}, "r2scan_gap_at_one_k_point_ev": 1.276, "largest_force_left_ev_angstrom": 0.053, "structure_from_learned_potential": {"lattice_angstrom": [[9.567, 5.524, 0.0], [-9.567, 5.524, 0.0], [0.0, 0.0, 46.03]], "sites_fractional": [["Ga", 0.0105, 0.5021, 0.6099], ["Ga", 0.1699, 0.8289, 0.6126], ["Ga", 0.9912, 0.9909, 0.6092], ["Ga", 0.1666, 0.3246, 0.613], ["Ga", 0.3294, 0.6532, 0.6068], ["Ga", 0.3392, 0.17, 0.6094], ["Ga", 0.5008, 0.4962, 0.6035], ["Ga", 0.6602, 0.8287, 0.6074], ["Ga", 0.502, 0.0003, 0.6073], ["Ga", 0.6722, 0.3358, 0.6128], ["Ga", 0.8303, 0.6634, 0.6098], ["Ga", 0.8336, 0.1663, 0.608], ["N", 0.1697, 0.6676, 0.5947], ["N", 0.333, 0.9995, 0.597], ["N", 0.1642, 0.1581, 0.5965], ["N", 0.327, 0.4856, 0.5935], ["N", 0.4931, 0.8289, 0.594], ["N", 0.5081, 0.3309, 0.5949], ["N", 0.6687, 0.6671, 0.5936], ["N", 0.8281, 0.9969, 0.5946], ["N", 0.6696, 0.1709, 0.5958], ["N", 0.8384, 0.4981, 0.5971], ["N", 0.0021, 0.8297, 0.5973], ["N", 0.0048, 0.3322, 0.5967], ["Ga", 0.1668, 0.6674, 0.5529], ["Ga", 0.3323, 0.9994, 0.5537], ["Ga", 0.1664, 0.1663, 0.5538], ["Ga", 0.3311, 0.4975, 0.552], ["Ga", 0.499, 0.8328, 0.5523], ["Ga", 0.5017, 0.3318, 0.5526], ["Ga", 0.6681, 0.6677, 0.552], ["Ga", 0.8328, 0.9997, 0.5525], ["Ga", 0.6676, 0.1684, 0.5532], ["Ga", 0.8338, 0.4992, 0.5541], ["Ga", 0.0008, 0.8328, 0.554], ["Ga", 0.002, 0.3341, 0.5537], ["N", 0.0, 0.5, 0.5392], ["N", 0.1667, 0.8333, 0.5392], ["N", 0.0, 0.0, 0.5392], ["N", 0.1667, 0.3333, 0.5392], ["N", 0.3333, 0.6667, 0.5392], ["N", 0.3333, 0.1667, 0.5392], ["N", 0.5, 0.5, 0.5392], ["N", 0.6667, 0.8333, 0.5392], ["N", 0.5, 0.0, 0.5392], ["N", 0.6667, 0.3333, 0.5392], ["N", 0.8333, 0.6667, 0.5392], ["N", 0.8333, 0.1667, 0.5392], ["Ga", 0.0, 0.5, 0.4967], ["Ga", 0.1667, 0.8333, 0.4967], ["Ga", 0.0, 0.0, 0.4967], ["Ga", 0.1667, 0.3333, 0.4967], ["Ga", 0.3333, 0.6667, 0.4967], ["Ga", 0.3333, 0.1667, 0.4967], ["Ga", 0.5, 0.5, 0.4967], ["Ga", 0.6667, 0.8333, 0.4967], ["Ga", 0.5, 0.0, 0.4967], ["Ga", 0.6667, 0.3333, 0.4967], ["Ga", 0.8333, 0.6667, 0.4967], ["Ga", 0.8333, 0.1667, 0.4967], ["N", 0.1667, 0.6667, 0.4828], ["N", 0.3333, 1.0, 0.4828], ["N", 0.1667, 0.1667, 0.4828], ["N", 0.3333, 0.5, 0.4828], ["N", 0.5, 0.8333, 0.4828], ["N", 0.5, 0.3333, 0.4828], ["N", 0.6667, 0.6667, 0.4828], ["N", 0.8333, 1.0, 0.4828], ["N", 0.6667, 0.1667, 0.4828], ["N", 0.8333, 0.5, 0.4828], ["N", 0.0, 0.8333, 0.4828], ["N", 1.0, 0.3333, 0.4828], ["Ga", 0.1667, 0.6667, 0.4403], ["Ga", 0.3333, 1.0, 0.4403], ["Ga", 0.1667, 0.1667, 0.4403], ["Ga", 0.3333, 0.5, 0.4403], ["Ga", 0.5, 0.8333, 0.4403], ["Ga", 0.5, 0.3333, 0.4403], ["Ga", 0.6667, 0.6667, 0.4403], ["Ga", 0.8333, 1.0, 0.4403], ["Ga", 0.6667, 0.1667, 0.4403], ["Ga", 0.8333, 0.5, 0.4403], ["Ga", 0.0, 0.8333, 0.4403], ["Ga", 1.0, 0.3333, 0.4403], ["N", 0.0, 0.5, 0.4264], ["N", 0.1667, 0.8333, 0.4264], ["N", 0.0, 0.0, 0.4264], ["N", 0.1667, 0.3333, 0.4264], ["N", 0.3333, 0.6667, 0.4264], ["N", 0.3333, 0.1667, 0.4264], ["N", 0.5, 0.5, 0.4264], ["N", 0.6667, 0.8333, 0.4264], ["N", 0.5, 0.0, 0.4264], ["N", 0.6667, 0.3333, 0.4264], ["N", 0.8333, 0.6667, 0.4264], ["N", 0.8333, 0.1667, 0.4264], ["Ga", 0.0, 0.5, 0.3839], ["Ga", 0.1667, 0.8333, 0.3839], ["Ga", 0.0, 0.0, 0.3839], ["Ga", 0.1667, 0.3333, 0.3839], ["Ga", 0.3333, 0.6667, 0.3839], ["Ga", 0.3333, 0.1667, 0.3839], ["Ga", 0.5, 0.5, 0.3839], ["Ga", 0.6667, 0.8333, 0.3839], ["Ga", 0.5, 0.0, 0.3839], ["Ga", 0.6667, 0.3333, 0.3839], ["Ga", 0.8333, 0.6667, 0.3839], ["Ga", 0.8333, 0.1667, 0.3839], ["N", 0.1667, 0.6667, 0.37], ["N", 0.3333, 1.0, 0.37], ["N", 0.1667, 0.1667, 0.37], ["N", 0.3333, 0.5, 0.37], ["N", 0.5, 0.8333, 0.37], ["N", 0.5, 0.3333, 0.37], ["N", 0.6667, 0.6667, 0.37], ["N", 0.8333, 1.0, 0.37], ["N", 0.6667, 0.1667, 0.37], ["N", 0.8333, 0.5, 0.37], ["N", 0.0, 0.8333, 0.37], ["N", 1.0, 0.3333, 0.37], ["H", 0.3333, 1.0, 0.3478], ["H", 0.1667, 0.1667, 0.3478], ["H", 0.3333, 0.5, 0.3478], ["H", 0.5, 0.8333, 0.3478], ["H", 0.6667, 0.6667, 0.3478], ["H", 0.6667, 0.1667, 0.3478], ["H", 0.8333, 0.5, 0.3478], ["H", 0.0, 0.8333, 0.3478], ["H", 1.0, 0.3333, 0.3478], ["Ga", 0.0041, 0.5094, 0.0056], ["Ga", 0.1704, 0.8408, 0.9988], ["Ga", 0.0018, 0.0034, 0.9955], ["Ga", 0.1693, 0.3369, 0.0043], ["Ga", 0.3295, 0.6682, 0.9972], ["Ga", 0.3363, 0.1704, 0.9991], ["Ga", 0.5014, 0.5043, 0.0043], ["Ga", 0.6671, 0.8372, 0.998], ["Ga", 0.507, 0.0116, 0.9958], ["Ga", 0.673, 0.3374, 0.0025], ["Ga", 0.8397, 0.6719, 0.9982], ["Ga", 0.8456, 0.1782, 0.998], ["N", 0.1722, 0.676, 0.015], ["N", 0.342, 0.0099, 0.0133], ["N", 0.1692, 0.1678, 0.0132], ["N", 0.3338, 0.506, 0.015], ["N", 0.4991, 0.8372, 0.0113], ["N", 0.5024, 0.3353, 0.014], ["N", 0.6711, 0.6725, 0.013], ["N", 0.8358, 0.004, 0.0122], ["N", 0.6753, 0.1709, 0.0134], ["N", 0.8338, 0.5064, 0.016], ["N", 0.0005, 0.8397, 0.0131], ["N", 0.0055, 0.3401, 0.0155], ["Ga", 0.1692, 0.6695, 0.0568], ["Ga", 0.3353, 0.0012, 0.0556], ["Ga", 0.1664, 0.1646, 0.0562], ["Ga", 0.333, 0.502, 0.0572], ["Ga", 0.4998, 0.8342, 0.0547], ["Ga", 0.4997, 0.3323, 0.0568], ["Ga", 0.6692, 0.6693, 0.0561], ["Ga", 0.8341, 0.0004, 0.055], ["Ga", 0.6674, 0.1656, 0.0558], ["Ga", 0.8327, 0.5014, 0.0575], ["Ga", 0.0002, 0.8345, 0.0554], ["Ga", 0.9993, 0.3327, 0.0575], ["N", 0.0, 0.5, 0.0703], ["N", 0.1667, 0.8333, 0.0703], ["N", 0.0, 0.0, 0.0703], ["N", 0.1667, 0.3333, 0.0703], ["N", 0.3333, 0.6667, 0.0703], ["N", 0.3333, 0.1667, 0.0703], ["N", 0.5, 0.5, 0.0703], ["N", 0.6667, 0.8333, 0.0703], ["N", 0.5, 0.0, 0.0703], ["N", 0.6667, 0.3333, 0.0703], ["N", 0.8333, 0.6667, 0.0703], ["N", 0.8333, 0.1667, 0.0703], ["Ga", 0.0, 0.5, 0.1128], ["Ga", 0.1667, 0.8333, 0.1128], ["Ga", 0.0, 0.0, 0.1128], ["Ga", 0.1667, 0.3333, 0.1128], ["Ga", 0.3333, 0.6667, 0.1128], ["Ga", 0.3333, 0.1667, 0.1128], ["Ga", 0.5, 0.5, 0.1128], ["Ga", 0.6667, 0.8333, 0.1128], ["Ga", 0.5, 0.0, 0.1128], ["Ga", 0.6667, 0.3333, 0.1128], ["Ga", 0.8333, 0.6667, 0.1128], ["Ga", 0.8333, 0.1667, 0.1128], ["N", 0.1667, 0.6667, 0.1268], ["N", 0.3333, 1.0, 0.1268], ["N", 0.1667, 0.1667, 0.1268], ["N", 0.3333, 0.5, 0.1268], ["N", 0.5, 0.8333, 0.1268], ["N", 0.5, 0.3333, 0.1268], ["N", 0.6667, 0.6667, 0.1268], ["N", 0.8333, 1.0, 0.1268], ["N", 0.6667, 0.1667, 0.1268], ["N", 0.8333, 0.5, 0.1268], ["N", 0.0, 0.8333, 0.1268], ["N", 1.0, 0.3333, 0.1268], ["Ga", 0.1667, 0.6667, 0.1693], ["Ga", 0.3333, 1.0, 0.1693], ["Ga", 0.1667, 0.1667, 0.1693], ["Ga", 0.3333, 0.5, 0.1693], ["Ga", 0.5, 0.8333, 0.1693], ["Ga", 0.5, 0.3333, 0.1693], ["Ga", 0.6667, 0.6667, 0.1693], ["Ga", 0.8333, 1.0, 0.1693], ["Ga", 0.6667, 0.1667, 0.1693], ["Ga", 0.8333, 0.5, 0.1693], ["Ga", 0.0, 0.8333, 0.1693], ["Ga", 1.0, 0.3333, 0.1693], ["N", 0.0, 0.5, 0.1832], ["N", 0.1667, 0.8333, 0.1832], ["N", 0.0, 0.0, 0.1832], ["N", 0.1667, 0.3333, 0.1832], ["N", 0.3333, 0.6667, 0.1832], ["N", 0.3333, 0.1667, 0.1832], ["N", 0.5, 0.5, 0.1832], ["N", 0.6667, 0.8333, 0.1832], ["N", 0.5, 0.0, 0.1832], ["N", 0.6667, 0.3333, 0.1832], ["N", 0.8333, 0.6667, 0.1832], ["N", 0.8333, 0.1667, 0.1832], ["Ga", 0.0, 0.5, 0.2257], ["Ga", 0.1667, 0.8333, 0.2257], ["Ga", 0.0, 0.0, 0.2257], ["Ga", 0.1667, 0.3333, 0.2257], ["Ga", 0.3333, 0.6667, 0.2257], ["Ga", 0.3333, 0.1667, 0.2257], ["Ga", 0.5, 0.5, 0.2257], ["Ga", 0.6667, 0.8333, 0.2257], ["Ga", 0.5, 0.0, 0.2257], ["Ga", 0.6667, 0.3333, 0.2257], ["Ga", 0.8333, 0.6667, 0.2257], ["Ga", 0.8333, 0.1667, 0.2257], ["N", 0.1667, 0.6667, 0.2396], ["N", 0.3333, 1.0, 0.2396], ["N", 0.1667, 0.1667, 0.2396], ["N", 0.3333, 0.5, 0.2396], ["N", 0.5, 0.8333, 0.2396], ["N", 0.5, 0.3333, 0.2396], ["N", 0.6667, 0.6667, 0.2396], ["N", 0.8333, 1.0, 0.2396], ["N", 0.6667, 0.1667, 0.2396], ["N", 0.8333, 0.5, 0.2396], ["N", 0.0, 0.8333, 0.2396], ["N", 1.0, 0.3333, 0.2396], ["H", 0.3333, 1.0, 0.2618], ["H", 0.1667, 0.1667, 0.2618], ["H", 0.3333, 0.5, 0.2618], ["H", 0.5, 0.8333, 0.2618], ["H", 0.6667, 0.6667, 0.2618], ["H", 0.6667, 0.1667, 0.2618], ["H", 0.8333, 0.5, 0.2618], ["H", 0.0, 0.8333, 0.2618], ["H", 1.0, 0.3333, 0.2618], ["Y", 0.7956, 0.8756, 0.8634], ["Y", 0.4195, 0.6672, 0.8417], ["O", 0.8243, 0.8485, 0.7258], ["N", 0.8337, 0.9391, 0.7946], ["Si", 0.8427, 0.4969, 0.9499], ["Y", 0.5128, 0.2151, 0.8288], ["O", 0.1083, 0.7293, 0.7492], ["N", 0.3317, 0.6892, 0.748], ["N", 0.0128, 0.0305, 0.9535], ["O", 0.3984, 0.7989, 0.6805], ["N", 0.0371, 0.5083, 0.8149], ["Si", 0.4781, 0.1401, 0.7559], ["O", 0.7404, 0.5596, 0.7057], ["Si", 0.7957, 0.7728, 0.8003], ["Si", 0.9424, 0.1658, 0.88], ["N", 0.4136, 0.4643, 0.7517], ["O", 0.6901, 0.3488, 0.6549], ["O", 0.6993, 0.3572, 0.9617], ["Y", 0.0962, 0.472, 0.9322], ["N", 0.1311, 0.249, 0.6537], ["Y", 0.7972, 0.5454, 0.8846], ["O", 0.9812, 0.5081, 0.966], ["N", 0.1877, 0.8043, 0.6534], ["O", 0.4623, 0.6373, 0.793], ["O", 0.0854, 0.9455, 0.7511], ["Si", 0.8912, 0.3649, 0.7434], ["O", 0.8796, 0.4625, 0.9173], ["Y", 0.3301, 0.8485, 0.9355], ["Si", 0.9608, 0.1217, 0.6623], ["Si", 0.5253, 0.5309, 0.7788], ["Si", 0.3425, 0.0315, 0.8756], ["O", 0.374, 0.224, 0.6487], ["O", 0.9969, 0.7713, 0.6948], ["N", 0.838, 0.6481, 0.9559], ["O", 0.547, 0.021, 0.6469], ["N", 0.8939, 0.2061, 0.9573], ["O", 0.4689, 0.4989, 0.9642], ["Si", 0.2223, 0.672, 0.6645], ["Y", 0.9532, 0.0424, 0.7478], ["Si", 0.1321, 0.6536, 0.8778], ["N", 0.6051, 0.7968, 0.6473], ["N", 0.499, 0.0475, 0.8876], ["O", 0.8615, 0.2226, 0.7614], ["Si", 0.2028, 0.9086, 0.7425], ["Y", 0.5309, 0.227, 0.9287], ["Si", 0.5935, 0.5133, 0.8365], ["N", 0.6859, 0.4284, 0.845], ["N", 0.768, 0.0631, 0.8876], ["O", 0.0907, 0.4887, 0.8747], ["O", 0.5741, 0.1825, 0.7848], ["Y", 0.5469, 0.4274, 0.6815], ["N", 0.8873, 0.3589, 0.7069], ["O", 0.8512, 0.1689, 0.6492], ["O", 0.2169, 0.4246, 0.8336], ["Y", 0.71, 0.1936, 0.6837], ["Y", 0.876, 0.6961, 0.7411], ["N", 0.3116, 0.6013, 0.6473], ["O", 0.6218, 0.4453, 0.9134], ["Si", 0.5497, 0.8961, 0.6646], ["O", 0.3462, 0.9736, 0.7632], ["N", 0.181, 0.8672, 0.9597], ["O", 0.2243, 0.9473, 0.8996], ["O", 0.31, 0.992, 0.8405], ["Y", 0.1677, 0.7806, 0.8214], ["Y", 0.0341, 0.8655, 0.9304], ["O", 0.6471, 0.1117, 0.8366], ["Si", 0.4725, 0.6305, 0.6584], ["Y", 0.649, 0.6385, 0.9351], ["Y", 0.8976, 0.5489, 0.6766], ["Si", 0.0672, 0.4218, 0.841], ["O", 0.3457, 0.4127, 0.9153], ["O", 0.8356, 0.4602, 0.7591], ["O", 0.076, 0.4735, 0.747], ["O", 0.648, 0.9711, 0.6928], ["O", 0.0191, 0.6848, 0.8619], ["O", 0.1498, 0.6754, 0.9118], ["Y", 0.7239, 0.0697, 0.7951], ["Y", 0.217, 0.4369, 0.7784], ["O", 0.3499, 0.7717, 0.8057], ["Y", 0.7759, 0.7826, 0.6818], ["O", 0.5319, 0.6227, 0.69], ["O", 0.1559, 0.0274, 0.6738], ["O", 0.0546, 0.5309, 0.6498], ["O", 0.472, 0.5067, 0.8591], ["Si", 0.1565, 0.8838, 0.6826], ["N", 0.1507, 0.2625, 0.7465], ["N", 0.5278, 0.042, 0.9545], ["O", 0.9196, 0.9697, 0.6487], ["O", 0.8031, 0.7478, 0.8981], ["O", 0.359, 0.2305, 0.956], ["O", 0.1806, 0.3287, 0.9603], ["O", 0.5648, 0.1383, 0.7272], ["O", 0.8048, 0.6482, 0.649], ["Si", 0.0227, 0.1809, 0.9439], ["O", 0.6932, 0.6522, 0.7733], ["O", 0.0013, 0.0654, 0.8671], ["O", 0.5817, 0.8667, 0.8572], ["N", 0.5115, 0.4211, 0.8055], ["O", 0.954, 0.2599, 0.8501], ["O", 0.927, 0.732, 0.7973], ["Si", 0.6195, 0.0273, 0.868], ["O", 0.1601, 0.6101, 0.6994], ["Y", 0.2637, 0.3096, 0.8752], ["Si", 0.1741, 0.6369, 0.7353], ["Si", 0.4291, 0.7569, 0.7778], ["Y", 0.8394, 0.5026, 0.8058], ["O", 0.3872, 0.2125, 0.7489], ["Si", 0.3409, 0.366, 0.9482], ["Y", 0.467, 0.9034, 0.7235], ["O", 0.3775, 0.1976, 0.8732], ["O", 0.2733, 0.7345, 0.8589], ["O", 0.6627, 0.8282, 0.9567], ["O", 0.5648, 0.9012, 0.768], ["O", 0.2919, 0.6455, 0.9574], ["O", 0.4906, 0.5065, 0.643], ["Si", 0.245, 0.1972, 0.6701], ["Si", 0.3176, 0.3048, 0.7368], ["N", 0.2713, 0.9197, 0.7099], ["Y", 0.1099, 0.3526, 0.7031], ["Y", 0.7071, 0.0265, 0.9375], ["N", 0.7042, 0.6918, 0.8314], ["N", 0.3175, 0.3035, 0.6992], ["O", 0.9556, 0.1269, 0.6976], ["N", 0.0541, 0.2508, 0.9083]]}, "structure_after_r2scan": {"lattice_angstrom": [[9.567, 5.524, 0.0], [-9.567, 5.524, 0.0], [0.0, 0.0, 46.03]], "sites_fractional": [["Ga", 0.0068, 0.4992, 0.6103], ["Ga", 0.1663, 0.8257, 0.613], ["Ga", 0.9879, 0.9888, 0.6096], ["Ga", 0.1628, 0.3219, 0.6136], ["Ga", 0.3259, 0.6505, 0.6071], ["Ga", 0.3353, 0.1675, 0.6098], ["Ga", 0.4981, 0.4939, 0.6041], ["Ga", 0.657, 0.826, 0.6082], ["Ga", 0.4989, 0.9977, 0.6075], ["Ga", 0.6684, 0.3331, 0.6131], ["Ga", 0.8273, 0.6612, 0.6101], ["Ga", 0.8302, 0.164, 0.6083], ["N", 0.1665, 0.6648, 0.5949], ["N", 0.3298, 0.9971, 0.5973], ["N", 0.1612, 0.1564, 0.5967], ["N", 0.3247, 0.4835, 0.5937], ["N", 0.4907, 0.8267, 0.5942], ["N", 0.5046, 0.3286, 0.5952], ["N", 0.6656, 0.6652, 0.5939], ["N", 0.8251, 0.9948, 0.5948], ["N", 0.6664, 0.1684, 0.596], ["N", 0.8354, 0.4958, 0.5973], ["N", 0.9994, 0.8282, 0.5975], ["N", 0.0018, 0.3297, 0.5969], ["Ga", 0.1664, 0.6671, 0.5531], ["Ga", 0.3318, 0.9991, 0.5539], ["Ga", 0.166, 0.1661, 0.554], ["Ga", 0.3309, 0.4972, 0.5522], ["Ga", 0.4988, 0.8325, 0.5525], ["Ga", 0.5013, 0.3317, 0.5529], ["Ga", 0.6677, 0.6676, 0.5523], ["Ga", 0.8323, 0.9994, 0.5527], ["Ga", 0.6671, 0.1682, 0.5533], ["Ga", 0.8334, 0.4989, 0.5542], ["Ga", 0.0005, 0.8328, 0.5541], ["Ga", 0.0018, 0.3337, 0.5539], ["N", 0.0, 0.5, 0.5392], ["N", 0.1667, 0.8333, 0.5392], ["N", 0.0, 0.0, 0.5392], ["N", 0.1667, 0.3333, 0.5392], ["N", 0.3333, 0.6667, 0.5392], ["N", 0.3333, 0.1667, 0.5392], ["N", 0.5, 0.5, 0.5392], ["N", 0.6667, 0.8333, 0.5392], ["N", 0.5, 0.0, 0.5392], ["N", 0.6667, 0.3333, 0.5392], ["N", 0.8333, 0.6667, 0.5392], ["N", 0.8333, 0.1667, 0.5392], ["Ga", 0.0, 0.5, 0.4967], ["Ga", 0.1667, 0.8333, 0.4967], ["Ga", 0.0, 0.0, 0.4967], ["Ga", 0.1667, 0.3333, 0.4967], ["Ga", 0.3333, 0.6667, 0.4967], ["Ga", 0.3333, 0.1667, 0.4967], ["Ga", 0.5, 0.5, 0.4967], ["Ga", 0.6667, 0.8333, 0.4967], ["Ga", 0.5, 0.0, 0.4967], ["Ga", 0.6667, 0.3333, 0.4967], ["Ga", 0.8333, 0.6667, 0.4967], ["Ga", 0.8333, 0.1667, 0.4967], ["N", 0.1667, 0.6667, 0.4828], ["N", 0.3333, 1.0, 0.4828], ["N", 0.1667, 0.1667, 0.4828], ["N", 0.3333, 0.5, 0.4828], ["N", 0.5, 0.8333, 0.4828], ["N", 0.5, 0.3333, 0.4828], ["N", 0.6667, 0.6667, 0.4828], ["N", 0.8333, 1.0, 0.4828], ["N", 0.6667, 0.1667, 0.4828], ["N", 0.8333, 0.5, 0.4828], ["N", 0.0, 0.8333, 0.4828], ["N", 1.0, 0.3333, 0.4828], ["Ga", 0.1667, 0.6667, 0.4403], ["Ga", 0.3333, 1.0, 0.4403], ["Ga", 0.1667, 0.1667, 0.4403], ["Ga", 0.3333, 0.5, 0.4403], ["Ga", 0.5, 0.8333, 0.4403], ["Ga", 0.5, 0.3333, 0.4403], ["Ga", 0.6667, 0.6667, 0.4403], ["Ga", 0.8333, 1.0, 0.4403], ["Ga", 0.6667, 0.1667, 0.4403], ["Ga", 0.8333, 0.5, 0.4403], ["Ga", 0.0, 0.8333, 0.4403], ["Ga", 1.0, 0.3333, 0.4403], ["N", 0.0, 0.5, 0.4264], ["N", 0.1667, 0.8333, 0.4264], ["N", 0.0, 0.0, 0.4264], ["N", 0.1667, 0.3333, 0.4264], ["N", 0.3333, 0.6667, 0.4264], ["N", 0.3333, 0.1667, 0.4264], ["N", 0.5, 0.5, 0.4264], ["N", 0.6667, 0.8333, 0.4264], ["N", 0.5, 0.0, 0.4264], ["N", 0.6667, 0.3333, 0.4264], ["N", 0.8333, 0.6667, 0.4264], ["N", 0.8333, 0.1667, 0.4264], ["Ga", 0.0, 0.5, 0.3839], ["Ga", 0.1667, 0.8333, 0.3839], ["Ga", 0.0, 0.0, 0.3839], ["Ga", 0.1667, 0.3333, 0.3839], ["Ga", 0.3333, 0.6667, 0.3839], ["Ga", 0.3333, 0.1667, 0.3839], ["Ga", 0.5, 0.5, 0.3839], ["Ga", 0.6667, 0.8333, 0.3839], ["Ga", 0.5, 0.0, 0.3839], ["Ga", 0.6667, 0.3333, 0.3839], ["Ga", 0.8333, 0.6667, 0.3839], ["Ga", 0.8333, 0.1667, 0.3839], ["N", 0.1667, 0.6667, 0.37], ["N", 0.3333, 1.0, 0.37], ["N", 0.1667, 0.1667, 0.37], ["N", 0.3333, 0.5, 0.37], ["N", 0.5, 0.8333, 0.37], ["N", 0.5, 0.3333, 0.37], ["N", 0.6667, 0.6667, 0.37], ["N", 0.8333, 1.0, 0.37], ["N", 0.6667, 0.1667, 0.37], ["N", 0.8333, 0.5, 0.37], ["N", 0.0, 0.8333, 0.37], ["N", 1.0, 0.3333, 0.37], ["H", 0.3333, 1.0, 0.3478], ["H", 0.1667, 0.1667, 0.3478], ["H", 0.3333, 0.5, 0.3478], ["H", 0.5, 0.8333, 0.3478], ["H", 0.6667, 0.6667, 0.3478], ["H", 0.6667, 0.1667, 0.3478], ["H", 0.8333, 0.5, 0.3478], ["H", 0.0, 0.8333, 0.3478], ["H", 1.0, 0.3333, 0.3478], ["Ga", 0.0032, 0.5085, 0.0053], ["Ga", 0.1695, 0.8409, 0.999], ["Ga", 0.0009, 0.0039, 0.996], ["Ga", 0.1686, 0.3371, 0.0043], ["Ga", 0.3284, 0.668, 0.997], ["Ga", 0.3352, 0.1703, 0.9992], ["Ga", 0.5009, 0.5046, 0.0043], ["Ga", 0.6662, 0.8369, 0.9983], ["Ga", 0.5061, 0.0117, 0.9961], ["Ga", 0.6722, 0.3371, 0.0027], ["Ga", 0.839, 0.6714, 0.9984], ["Ga", 0.8439, 0.1771, 0.9982], ["N", 0.1711, 0.6752, 0.0149], ["N", 0.3408, 0.0099, 0.0135], ["N", 0.1689, 0.1685, 0.0134], ["N", 0.3332, 0.5061, 0.0149], ["N", 0.498, 0.8363, 0.0115], ["N", 0.502, 0.3356, 0.0141], ["N", 0.6707, 0.6723, 0.0131], ["N", 0.8347, 0.0035, 0.0126], ["N", 0.6746, 0.1712, 0.0137], ["N", 0.8336, 0.5062, 0.016], ["N", 0.9998, 0.8397, 0.0132], ["N", 0.0048, 0.3398, 0.0155], ["Ga", 0.169, 0.6694, 0.0566], ["Ga", 0.335, 0.0013, 0.0556], ["Ga", 0.1665, 0.1648, 0.0562], ["Ga", 0.3328, 0.5021, 0.0571], ["Ga", 0.4994, 0.834, 0.0547], ["Ga", 0.4996, 0.3322, 0.0568], ["Ga", 0.6692, 0.6693, 0.0561], ["Ga", 0.8338, 0.0002, 0.0551], ["Ga", 0.6674, 0.1656, 0.0559], ["Ga", 0.8327, 0.5015, 0.0575], ["Ga", 1.0, 0.8345, 0.0554], ["Ga", 0.9992, 0.3329, 0.0574], ["N", 0.0, 0.5, 0.0703], ["N", 0.1667, 0.8333, 0.0703], ["N", 0.0, 0.0, 0.0703], ["N", 0.1667, 0.3333, 0.0703], ["N", 0.3333, 0.6667, 0.0703], ["N", 0.3333, 0.1667, 0.0703], ["N", 0.5, 0.5, 0.0703], ["N", 0.6667, 0.8333, 0.0703], ["N", 0.5, 0.0, 0.0703], ["N", 0.6667, 0.3333, 0.0703], ["N", 0.8333, 0.6667, 0.0703], ["N", 0.8333, 0.1667, 0.0703], ["Ga", 0.0, 0.5, 0.1128], ["Ga", 0.1667, 0.8333, 0.1128], ["Ga", 0.0, 0.0, 0.1128], ["Ga", 0.1667, 0.3333, 0.1128], ["Ga", 0.3333, 0.6667, 0.1128], ["Ga", 0.3333, 0.1667, 0.1128], ["Ga", 0.5, 0.5, 0.1128], ["Ga", 0.6667, 0.8333, 0.1128], ["Ga", 0.5, 0.0, 0.1128], ["Ga", 0.6667, 0.3333, 0.1128], ["Ga", 0.8333, 0.6667, 0.1128], ["Ga", 0.8333, 0.1667, 0.1128], ["N", 0.1667, 0.6667, 0.1268], ["N", 0.3333, 1.0, 0.1268], ["N", 0.1667, 0.1667, 0.1268], ["N", 0.3333, 0.5, 0.1268], ["N", 0.5, 0.8333, 0.1268], ["N", 0.5, 0.3333, 0.1268], ["N", 0.6667, 0.6667, 0.1268], ["N", 0.8333, 1.0, 0.1268], ["N", 0.6667, 0.1667, 0.1268], ["N", 0.8333, 0.5, 0.1268], ["N", 0.0, 0.8333, 0.1268], ["N", 1.0, 0.3333, 0.1268], ["Ga", 0.1667, 0.6667, 0.1693], ["Ga", 0.3333, 1.0, 0.1693], ["Ga", 0.1667, 0.1667, 0.1693], ["Ga", 0.3333, 0.5, 0.1693], ["Ga", 0.5, 0.8333, 0.1693], ["Ga", 0.5, 0.3333, 0.1693], ["Ga", 0.6667, 0.6667, 0.1693], ["Ga", 0.8333, 1.0, 0.1693], ["Ga", 0.6667, 0.1667, 0.1693], ["Ga", 0.8333, 0.5, 0.1693], ["Ga", 0.0, 0.8333, 0.1693], ["Ga", 1.0, 0.3333, 0.1693], ["N", 0.0, 0.5, 0.1832], ["N", 0.1667, 0.8333, 0.1832], ["N", 0.0, 0.0, 0.1832], ["N", 0.1667, 0.3333, 0.1832], ["N", 0.3333, 0.6667, 0.1832], ["N", 0.3333, 0.1667, 0.1832], ["N", 0.5, 0.5, 0.1832], ["N", 0.6667, 0.8333, 0.1832], ["N", 0.5, 0.0, 0.1832], ["N", 0.6667, 0.3333, 0.1832], ["N", 0.8333, 0.6667, 0.1832], ["N", 0.8333, 0.1667, 0.1832], ["Ga", 0.0, 0.5, 0.2257], ["Ga", 0.1667, 0.8333, 0.2257], ["Ga", 0.0, 0.0, 0.2257], ["Ga", 0.1667, 0.3333, 0.2257], ["Ga", 0.3333, 0.6667, 0.2257], ["Ga", 0.3333, 0.1667, 0.2257], ["Ga", 0.5, 0.5, 0.2257], ["Ga", 0.6667, 0.8333, 0.2257], ["Ga", 0.5, 0.0, 0.2257], ["Ga", 0.6667, 0.3333, 0.2257], ["Ga", 0.8333, 0.6667, 0.2257], ["Ga", 0.8333, 0.1667, 0.2257], ["N", 0.1667, 0.6667, 0.2396], ["N", 0.3333, 1.0, 0.2396], ["N", 0.1667, 0.1667, 0.2396], ["N", 0.3333, 0.5, 0.2396], ["N", 0.5, 0.8333, 0.2396], ["N", 0.5, 0.3333, 0.2396], ["N", 0.6667, 0.6667, 0.2396], ["N", 0.8333, 1.0, 0.2396], ["N", 0.6667, 0.1667, 0.2396], ["N", 0.8333, 0.5, 0.2396], ["N", 0.0, 0.8333, 0.2396], ["N", 1.0, 0.3333, 0.2396], ["H", 0.3333, 1.0, 0.2618], ["H", 0.1667, 0.1667, 0.2618], ["H", 0.3333, 0.5, 0.2618], ["H", 0.5, 0.8333, 0.2618], ["H", 0.6667, 0.6667, 0.2618], ["H", 0.6667, 0.1667, 0.2618], ["H", 0.8333, 0.5, 0.2618], ["H", 0.0, 0.8333, 0.2618], ["H", 1.0, 0.3333, 0.2618], ["Y", 0.7992, 0.8774, 0.8629], ["Y", 0.4282, 0.6634, 0.842], ["O", 0.812, 0.8381, 0.7264], ["N", 0.8214, 0.932, 0.7954], ["Si", 0.8404, 0.4961, 0.9499], ["Y", 0.5161, 0.2185, 0.829], ["O", 0.0922, 0.7145, 0.7496], ["N", 0.3143, 0.6746, 0.7504], ["N", 0.0145, 0.0317, 0.9544], ["O", 0.388, 0.7904, 0.6805], ["N", 0.0557, 0.5011, 0.8133], ["Si", 0.458, 0.1234, 0.7569], ["O", 0.7291, 0.5514, 0.7059], ["Si", 0.7833, 0.7647, 0.8002], ["Si", 0.9461, 0.1654, 0.8808], ["N", 0.4052, 0.4497, 0.752], ["O", 0.6816, 0.3431, 0.6551], ["O", 0.6974, 0.3566, 0.9621], ["Y", 0.0944, 0.4735, 0.9312], ["N", 0.1221, 0.2415, 0.6543], ["Y", 0.7997, 0.5482, 0.8847], ["O", 0.9788, 0.5054, 0.9658], ["N", 0.1777, 0.7952, 0.6539], ["O", 0.4491, 0.6224, 0.7931], ["O", 0.0691, 0.931, 0.7517], ["Si", 0.8772, 0.3568, 0.7444], ["O", 0.8769, 0.4604, 0.9174], ["Y", 0.3266, 0.8484, 0.9353], ["Si", 0.9512, 0.116, 0.6624], ["Si", 0.5141, 0.5165, 0.7793], ["Si", 0.3497, 0.0333, 0.877], ["O", 0.3649, 0.2184, 0.6492], ["O", 0.9854, 0.7628, 0.6952], ["N", 0.8362, 0.6472, 0.9564], ["O", 0.5378, 0.014, 0.6473], ["N", 0.889, 0.2013, 0.9578], ["O", 0.4688, 0.5005, 0.9643], ["Si", 0.2115, 0.6618, 0.6647], ["Y", 0.9389, 0.031, 0.7489], ["Si", 0.1337, 0.654, 0.8763], ["N", 0.5977, 0.7909, 0.6481], ["N", 0.5014, 0.0408, 0.8893], ["O", 0.8454, 0.2128, 0.7618], ["Si", 0.1852, 0.8932, 0.7431], ["Y", 0.5305, 0.2278, 0.9287], ["Si", 0.594, 0.5104, 0.8367], ["N", 0.6936, 0.4321, 0.8446], ["N", 0.7715, 0.0637, 0.8878], ["O", 0.0959, 0.4901, 0.8748], ["O", 0.5554, 0.1633, 0.7854], ["Y", 0.5337, 0.4193, 0.683], ["N", 0.8712, 0.3531, 0.708], ["O", 0.8424, 0.1643, 0.6495], ["O", 0.2255, 0.4188, 0.836], ["Y", 0.6978, 0.1863, 0.6844], ["Y", 0.8613, 0.6842, 0.7421], ["N", 0.3034, 0.5936, 0.6475], ["O", 0.6254, 0.4479, 0.914], ["Si", 0.5406, 0.8895, 0.665], ["O", 0.3267, 0.9553, 0.7647], ["N", 0.1782, 0.8661, 0.9599], ["O", 0.2274, 0.9502, 0.9001], ["O", 0.3156, 0.9976, 0.8418], ["Y", 0.1928, 0.7958, 0.8207], ["Y", 0.034, 0.8679, 0.9305], ["O", 0.6454, 0.1071, 0.8373], ["Si", 0.4647, 0.6244, 0.6588], ["Y", 0.649, 0.6397, 0.9346], ["Y", 0.8855, 0.5405, 0.6767], ["Si", 0.0768, 0.4181, 0.8416], ["O", 0.3456, 0.4145, 0.9156], ["O", 0.8259, 0.4519, 0.7617], ["O", 0.0615, 0.4607, 0.7473], ["O", 0.6353, 0.9644, 0.6937], ["O", 0.0206, 0.6785, 0.8581], ["O", 0.1425, 0.6779, 0.9104], ["Y", 0.7072, 0.0578, 0.7946], ["Y", 0.2057, 0.4312, 0.7796], ["O", 0.3746, 0.7866, 0.8071], ["Y", 0.7694, 0.7762, 0.6822], ["O", 0.5193, 0.6143, 0.6909], ["O", 0.1466, 0.018, 0.6738], ["O", 0.0465, 0.5235, 0.6503], ["O", 0.4778, 0.5025, 0.8609], ["Si", 0.1451, 0.8739, 0.683], ["N", 0.137, 0.2538, 0.7476], ["N", 0.5242, 0.0406, 0.9551], ["O", 0.9106, 0.964, 0.6488], ["O", 0.8058, 0.7492, 0.8979], ["O", 0.3593, 0.2327, 0.9564], ["O", 0.1796, 0.3293, 0.9608], ["O", 0.5446, 0.1245, 0.728], ["O", 0.7998, 0.6453, 0.649], ["Si", 0.02, 0.1799, 0.9442], ["O", 0.6795, 0.6438, 0.7737], ["O", 0.0066, 0.0654, 0.8684], ["O", 0.5819, 0.8615, 0.8596], ["N", 0.5019, 0.4121, 0.8071], ["O", 0.959, 0.2598, 0.8511], ["O", 0.9148, 0.7267, 0.7968], ["Si", 0.621, 0.024, 0.8687], ["O", 0.1526, 0.5993, 0.7], ["Y", 0.2699, 0.3083, 0.8756], ["Si", 0.1602, 0.6238, 0.7359], ["Si", 0.4268, 0.7476, 0.7777], ["Y", 0.8606, 0.5102, 0.8081], ["O", 0.3627, 0.1918, 0.7511], ["Si", 0.3397, 0.3673, 0.9485], ["Y", 0.4518, 0.8916, 0.7236], ["O", 0.3901, 0.2006, 0.8759], ["O", 0.2791, 0.7359, 0.8587], ["O", 0.6622, 0.8279, 0.9572], ["O", 0.5606, 0.8869, 0.7655], ["O", 0.2889, 0.6456, 0.9571], ["O", 0.4868, 0.5026, 0.6436], ["Si", 0.2343, 0.1878, 0.6704], ["Si", 0.3022, 0.2905, 0.7379], ["N", 0.2565, 0.9063, 0.7108], ["Y", 0.0968, 0.3408, 0.7045], ["Y", 0.7016, 0.024, 0.9371], ["N", 0.6925, 0.6893, 0.8317], ["N", 0.3033, 0.2885, 0.7003], ["O", 0.9423, 0.1182, 0.6977], ["N", 0.0545, 0.251, 0.9093]]}, "definitions": "The barrier for holes is the channel's valence edge less the insulator's, and that for electrons is the insulator's conduction edge less the channel's. By our own rule, the glass's valence edge passes over one filled level for every 20 anions, which in oxides usually puts it 0.2 to 0.7 eV under the highest, and with nitrogen can put it further. Its conduction edge passes over up to as many empty levels that are spread over fewer than ten atoms.", "run_times": ["r²SCAN and HSE06 on the channel's crystal (4 atoms): 11 s on 16 vCPUs (Intel Xeon).", "melt, quench and vibrations of the glass with PET-MAD, 6 runs (111 atoms): 2,288 to 2,747 s each on 4 vCPUs (AMD EPYC).", "r²SCAN relaxation of the glass in the DFT code, 6 runs (111 atoms): 110 to 552 s each on 16 vCPUs (AMD EPYC, Intel Xeon).", "levels of the glass in the DFT code, once with HSE06 and twice with dielectric-dependent PBE0, 6 runs (111 atoms): 171 to 619 s each on 16 vCPUs (AMD EPYC, Intel Xeon).", "melt and quench of the insulator on the channel with PET-MAD, 10 runs (292 atoms): 843 to 2,122 s each on 16 vCPUs (AMD EPYC, Intel Xeon).", "r²SCAN relaxation of the stack in the DFT code, 10 runs (382 atoms): 373 to 959 s each on 16 vCPUs (AMD EPYC, Intel Xeon)."]}